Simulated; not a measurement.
{"formula": "Ce2Pd2Pb", "space_group": "P4/mbm", "property": "a calculation that gave no result", "of": {"calculation": "relaxation and ground state"}, "method": {"name": "r²SCAN", "program": "dft"}, "structure": {"cell": {"a": 7.911, "c": 3.867}, "sites": [["Ce", "4g", 0.1773, 0.6773, 0], ["Pd", "4h", 0.376, 0.876, 0.5], ["Pb", "2b", 0, 0, 0.5]], "relaxed_in": null, "starting_structure": "a measured one from the Crystallography Open Database"}, "notes_on_the_results": {"notes": ["It was stopped before it finished."]}, "run_times": {"relaxation_and_ground_state": ["r²SCAN single point, 8 runs (10 atoms): from 44 s (180 k-points, light settings) to 13 min (180 k-points, spin-polarised, light settings) on 4 vCPUs (AMD EPYC), summing to 32 min.", "r²SCAN single point, 11 runs (spin-polarised): from 64 s (20 atoms, 96 k-points, light settings) to 14 min (10 atoms, 512 k-points) on 16 vCPUs (AMD EPYC), summing to 32 min.", "r²SCAN single point, 2 runs (40 atoms, spin-polarised): 69 min (64 k-points, light settings) and 3.1 h (128 k-points) on 32 vCPUs (AMD EPYC).", "r²SCAN relaxation, 2 runs (spin-polarised, 5 steps): 99 s (10 atoms, 160 k-points) and 7.3 min (20 atoms, 256 k-points) on 16 vCPUs (AMD EPYC).", "r²SCAN single point, with its SCF unconverged, 2 runs (40 atoms, spin-polarised): 11 min (64 k-points, light settings) and 48 min (128 k-points) on 16 vCPUs (AMD EPYC).", "r²SCAN relaxation, with its SCF unconverged, 2 runs (40 atoms, 128 k-points, spin-polarised): 43 to 98 min each on 16 vCPUs (AMD EPYC).", "r²SCAN relaxation, out of memory (40 atoms, 128 k-points, spin-polarised): 40 s on 32 vCPUs (AMD EPYC).", "Together these used 204 vCPU-hours."]}}